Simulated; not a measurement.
{"formula": "YNi2SbO6", "space_group": "R3", "property": "phonon spectrum", "method": {"name": "harmonic phonons by finite displacements in r²SCAN+U", "program": "The DFT code for the forces and phonopy 4.13 for the interpolation, with our own scripts for the force constants and sums", "known_error": "In our tests of r²SCAN on magnetic insulators, mostly with a U, the highest optical frequency at Γ, without any longitudinal shift, was typically 1% from the measured one and at worst 35% (17 crystals), and the entropy, which lacks the spins' part, up to 22% too low (4)."}, "notes": ["The force constants are from frozen waves at 4 distinct wavevectors, on a superlattice that is at least 10 Å across.", "The LO–TO splitting is from Born charges and ε∞ found by perturbation theory with PBEsol+U, on the crystal as relaxed in PBEsol+U, with a U of 6.2 eV on Ni, so the longitudinal modes and the highest frequency are less sure than the rest.", "The optical frequencies at Γ are without the shift of the longitudinal modes.", "The sums over the modes are given whether or not the crystal survives to each temperature, and leave out anharmonicity, thermal expansion and the spins' part.", "The forces are those of its calculated ferrimagnetic order at 0 K.", "An instability between the calculated wavevectors could be missed, as could a weak one to a uniform strain.", "The Debye temperature is that of a Debye spectrum with the same mean frequency, and can lie far from the usual one, which rests on the sound waves.", "The dispersion's lines are in the reciprocal axes of the conventional cell, and run from Γ up to the wave that doubles the primitive cell. A point with * is interpolated, which is least sure for the lowest branches, and can make a real mode imaginary. At ζ = 0 the longitudinal modes have their shift for that direction.", "Wavevectors q are in the reciprocal axes of the conventional cell.", "The values leave out spin–orbit coupling.", "The remaining notes are on the crystal's structure and ground state.", "In our tests on oxides of divalent Mn or Ni, the gap in r²SCAN with a U was mostly too narrow, by up to 1.8 eV.", "r²SCAN+U can choose the wrong magnetic order, or give one to a crystal that really has none."], "values": {"has_imaginary_modes": false, "highest_frequency_cm-1": 691, "optical_frequencies_at_gamma_cm-1": [160, 192, 192, 206, 212, 212, 257, 264, 264, 285, 285, 333, 333, 340, 383, 403, 403, 421, 475, 475, 523, 551, 551, 607, 620, 620, 688], "highest_longitudinal_frequency_at_gamma_cm-1": 689, "frequencies_at_zone_boundary_cm-1": {"q = (1/2, 0, 1/2)": [97, 117, 122, 132, 161, 174, 208, 215, 229, 239, 246, 263, 283, 300, 321, 337, 359, 383, 389, 434, 442, 479, 485, 532, 559, 580, 603, 635, 676, 688], "q = (0, 1/2, 1)": [100, 103, 122, 148, 154, 177, 189, 201, 218, 223, 255, 263, 305, 311, 328, 341, 348, 363, 407, 438, 452, 474, 489, 549, 565, 593, 603, 612, 658, 686], "q = (0, 0, 3/2)": [114, 114, 130, 132, 132, 180, 206, 227, 227, 236, 264, 264, 300, 300, 330, 330, 339, 389, 409, 409, 468, 468, 481, 551, 551, 572, 618, 618, 680, 691]}, "dispersion_cm-1": {"(ζ, 0, 0)": {"ζ = 0": [0, 0, 0, 160, 192, 201, 206, 212, 213, 257, 264, 266, 285, 290, 333, 340, 342, 383, 403, 421, 441, 475, 523, 530, 551, 579, 607, 620, 681, 688], "ζ = 3/4*": [94, 99, 130, 150, 162, 170, 192, 207, 222, 243, 258, 268, 293, 308, 322, 342, 350, 371, 405, 429, 447, 474, 500, 537, 556, 582, 601, 625, 675, 688], "ζ = 3/2": [100, 103, 122, 148, 154, 177, 189, 201, 218, 223, 255, 263, 305, 311, 328, 341, 348, 363, 407, 438, 452, 474, 489, 549, 565, 593, 603, 612, 658, 686]}, "(ζ, ζ, 0)": {"ζ = 0": [0, 0, 0, 160, 192, 201, 206, 212, 213, 257, 264, 266, 285, 290, 333, 340, 342, 383, 403, 421, 441, 475, 523, 530, 551, 579, 607, 620, 681, 688], "ζ = 1/3*": [105, 115, 127, 136, 148, 169, 186, 209, 230, 241, 251, 259, 294, 301, 327, 344, 350, 379, 395, 439, 445, 472, 487, 535, 562, 593, 603, 623, 667, 687], "ζ = 1/2": [100, 103, 122, 148, 154, 177, 189, 201, 218, 223, 255, 263, 305, 311, 328, 341, 348, 363, 407, 438, 452, 474, 489, 549, 565, 593, 603, 612, 658, 686]}, "(0, 0, ζ)": {"ζ = 0": [0, 0, 0, 163, 192, 192, 212, 212, 212, 264, 264, 285, 285, 289, 333, 333, 370, 383, 403, 403, 453, 475, 475, 551, 551, 572, 620, 620, 676, 689], "ζ = 3/4*": [66, 70, 106, 161, 165, 168, 203, 219, 222, 263, 267, 267, 287, 301, 320, 342, 354, 387, 399, 411, 468, 471, 473, 546, 556, 572, 614, 623, 678, 690], "ζ = 3/2": [114, 114, 130, 132, 132, 180, 206, 227, 227, 236, 264, 264, 300, 300, 330, 330, 339, 389, 409, 409, 468, 468, 481, 551, 551, 572, 618, 618, 680, 691]}}, "density_of_states": {"bin_width_cm-1": 40, "percent_of_modes": [0, 1, 6, 8, 7, 9, 8, 7, 10, 5, 5, 7, 3, 6, 5, 6, 3, 3]}, "mean_frequency_cm-1": 356, "mean_frequency_by_element_cm-1": {"Y": 187, "Ni": 219, "Sb": 240, "O": 449}, "debye_temperature_of_the_mean_frequency_K": 683, "widest_gap_cm-1": 23, "branch_groups": [{"branches": 14, "range_cm-1": [0, 312], "kinetic_energy_percent": {"Ni": 40, "O": 24, "Y": 20, "Sb": 17}}, {"branches": 9, "range_cm-1": [319, 523], "kinetic_energy_percent": {"O": 88}}, {"branches": 2, "range_cm-1": [530, 565], "kinetic_energy_percent": {"O": 96}}, {"branches": 3, "range_cm-1": [571, 635], "kinetic_energy_percent": {"O": 95}}, {"branches": 2, "range_cm-1": [658, 691], "kinetic_energy_percent": {"O": 95}}], "zero_point_energy_meV_per_atom": 66.2, "vibrational_free_energy_meV_per_atom": {"50 K": 66, "100 K": 65, "200 K": 57, "298 K": 42, "600 K": -42, "1000 K": -207}, "vibrational_entropy_J_per_K_mol_atoms": {"50 K": 0.8, "100 K": 3.9, "200 K": 11.5, "298 K": 18.4, "600 K": 33.5, "1000 K": 45.6}, "isochoric_heat_capacity_J_per_K_mol_atoms": {"50 K": 2.2, "100 K": 7.2, "200 K": 15.1, "298 K": 19.2, "600 K": 23.2, "1000 K": 24.3}, "isochoric_specific_heat_at_298_K_J_per_g_K": 0.452, "mean_on_site_force_constant_N_per_m": {"Y": 236, "Ni": 189, "Sb": 559, "O": 211}, "rms_displacement_along_one_axis_at_298_K_Å": {"Y": 0.067, "Ni": 0.067, "Sb": 0.054, "O": 0.074}, "rms_displacement_along_one_axis_at_0_K_Å": {"Y": 0.035, "Ni": 0.039, "Sb": 0.028, "O": 0.053}, "rms_displacement_by_axis_at_298_K_Å": {"Y": {"c": 0.068, "perpendicular to c": 0.067}, "Ni": {"c": 0.07, "perpendicular to c": 0.066}, "Sb": {"c": 0.055, "perpendicular to c": 0.053}, "O": {"c": 0.077, "perpendicular to c": 0.073}}}, "structure": {"cell": {"a": 5.279, "c": 14.329}, "sites": [["Y", "3a", 0, 0, 0], ["Ni", "3a", 0, 0, 0.2065], ["Ni", "3a", 0, 0, 0.7131], ["Sb", "3a", 0, 0, 0.5122], ["O", "9b", 0.0075, 0.3516, 0.7807], ["O", "9b", 0.0625, 0.6958, 0.2723]], "relaxed_in": "r²SCAN+U (U = 2.4 eV on Ni)", "starting_structure": "a calculated one from the Alexandria database"}, "ground_state": {"method": "r²SCAN+U", "program": "dft", "energy_above_hull_meV_per_atom": 39, "magnetic_order": "ferrimagnetic"}, "notes_on_the_results": {"notes": ["The zone's boundary is listed only where a wave doubles the cell. The softest mode there has 29% of its kinetic energy on O, 24% on Y, 23% on Sb and 23% on Ni. O moves furthest.", "The remaining notes are on the crystal's structure and ground state.", "Its opposed Ni moments are equal, as in an antiferromagnet, and it counts as ferrimagnetic only because no symmetry relates their sites."]}, "run_times": {"this_property": ["r²SCAN+U single point, 21 runs (10 atoms, 128 k-points, spin-polarised): 23 to 42 s each on 4 vCPUs (AMD EPYC), summing to 11 min.", "r²SCAN+U single point, 72 runs (20 atoms, 64 k-points, spin-polarised): 12 to 30 s each on 16 vCPUs (AMD EPYC), summing to 26 min.", "PBEsol+U single point, 2 runs (10 atoms, spin-polarised): 11 s (98 k-points) and 17 s (7×7×7 k-mesh) on 4 vCPUs (AMD EPYC).", "PBEsol+U relaxation (10 atoms, 98 k-points, spin-polarised, 5 steps): 15 s on 4 vCPUs (AMD EPYC).", "PBEsol+U single point with band energies (10 atoms, 7×7×7 k-mesh, bands at 92 k-points, spin-polarised): 12 s on 16 vCPUs (AMD EPYC).", "PBEsol+U single point with band energies (10 atoms, 7×7×7 k-mesh, bands at 33 k-points, spin-polarised): 27 s on 4 vCPUs (AMD EPYC).", "PBEsol+U DFPT permittivity and Born charges with their ground state (10 atoms, 5×5×5 k-mesh, further k-points of its own for the field's response, spin-polarised): 23 s on 16 vCPUs (AMD EPYC).", "phonopy, phonon spectrum and thermal properties from given force constants (10 atoms): 4 s on 4 vCPUs (AMD EPYC).", "phonopy, phonon density of states from given force constants (10 atoms): 3 s on 4 vCPUs (AMD EPYC).", "phonopy, phonon dispersion from given force constants (10 atoms): 2 s on 4 vCPUs (AMD EPYC).", "Together these used 7.9 vCPU-hours."]}}